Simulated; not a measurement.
{"formula": "Sr2PdAu4Ga3", "space_group": "P-4m2", "property": "relaxed structure and formation energy", "method": {"name": "r²SCAN", "program": "our DFT code", "known_error": "On alloys and other crystals with few anions or none in our tests, it missed measured formation enthalpies by 0.05 eV per atom and volumes by 1.5% on average. Its competing phases and elements may have used any of our builds. Put on one zero, their energies agreed within 0.13 meV per atom in nine of ten, but about one magnetic run in fifty ended in another state."}, "notes": ["A learned potential took the relaxation's first steps, and DFT finished it. No distortion of lower symmetry was looked for, except any that an order of spins or orbitals brings, so the crystal may be unstable against one.", "The values with spin–orbit coupling rest on a further run, with no atom moved. All the others leave it out. In our tests on six compounds, our DFT code and VASP differed by 0.01 eV per atom on average in the coupling's effect on the formation energy.", "The hull is built from a list of measured and predicted phases of these elements, in the same method. Most of those were relaxed by a learned potential and then loosely by DFT, which in a few left the potential's cell as it was.", "In our tests the cohesive energies of 22 transition metals missed by 0.4 eV per atom on average, and a compound carries its elements' errors in proportion.", "The states at the Fermi level are averaged over about 0.1 eV.", "A label such as Au1 counts that element's sites, in the structure's order.", "The formation energy is relative to fcc Sr (ferromagnetic in r²SCAN, unlike the real metal; the moments lower that metal by about 8 meV per Sr atom), fcc Pd (ferromagnetic in r²SCAN, unlike the real metal; the moments lower that metal by about 10 meV per Pd atom), fcc Au and α-Ga.", "Our list of phases has no other structure of this formula, so none was compared."], "values": {"formation_energy_eV_per_atom": -0.607, "energy_above_hull_meV_per_atom": 82, "cohesive_energy_eV_per_atom": 3.6, "band_gap_eV": 0.0, "states_at_fermi_level_per_eV_per_atom": 0.39, "unenhanced_sommerfeld_coefficient_mJ_per_K2_per_mol_of_atoms": 0.91, "density_g_per_cm3": 9.93, "volume_Å3_per_atom": 21.38, "magnetic_order": "none", "formation_energy_with_spin_orbit_eV_per_atom": -0.62, "band_gap_with_spin_orbit_eV": 0.0, "states_at_fermi_level_with_spin_orbit_per_eV_per_atom": 0.39, "dimensions_of_bonding": 3, "is_polar": false, "nearest_neighbours_Å": {"Au–Ga": 2.53, "Pd–Au": 2.7, "Sr–Au": 3.34}, "neighbours": {"Sr": "8 Au (4 at 3.34 and 4 at 3.54 Å), 6 Ga (4 at 3.45 and 2 at 3.46 Å) and 2 Pd at 3.46 Å", "Pd": "4 Au at 2.70 Å, 4 Ga at 3.15 Å and 4 Sr at 3.46 Å [distorted cuboctahedron]", "Au1 and Au2": "4 Ga at 2.60 Å, 4 Au at 3.15 Å and 4 Sr at 3.54 Å [distorted cuboctahedron]", "Au3": "3 Ga (1 at 2.53 and 2 at 2.70 Å), 2 Pd at 2.70 Å and 4 Sr at 3.34 Å", "Ga1": "4 Au at 2.70 Å, 4 Pd at 3.15 Å and 4 Sr at 3.46 Å [distorted cuboctahedron]", "Ga2": "5 Au (1 at 2.53 and 4 at 2.60 Å) and 4 Sr at 3.45 Å"}, "lowest_mixture_of_other_formulas": [{"formula": "SrAu2Ga2", "space_group": "P4/nmm", "share_of_atoms": 0.5, "formation_energy_eV_per_atom": -0.64, "structure_is_from": "the Materials Project"}, {"formula": "SrAu2", "space_group": "Imma", "share_of_atoms": 0.3, "formation_energy_eV_per_atom": -0.793, "structure_is_from": "the Materials Project"}, {"formula": "PdGa", "space_group": "P2_13", "share_of_atoms": 0.2, "formation_energy_eV_per_atom": -0.656, "structure_is_from": "the Materials Project"}], "energy_above_that_mixture_meV_per_atom": 82}, "structure": {"cell": {"a": 4.453, "c": 10.782}, "sites": [["Sr", "2g", 0, 0.5, 0.2452], ["Pd", "1a", 0, 0, 0], ["Au", "1c", 0.5, 0.5, 0.5], ["Au", "1d", 0, 0, 0.5], ["Au", "2g", 0, 0.5, 0.8582], ["Ga", "1b", 0.5, 0.5, 0], ["Ga", "2g", 0, 0.5, 0.6239]], "relaxed_in": "r²SCAN", "before_relaxation": {"source": "a calculated one from the Alexandria database", "space_group": "P-4m2", "cell": {"a": 4.454, "c": 11.114}, "sites": [["Sr", "2g", 0, 0.5, 0.2434], ["Pd", "1a", 0, 0, 0], ["Au", "1c", 0.5, 0.5, 0.5], ["Au", "1d", 0, 0, 0.5], ["Au", "2g", 0, 0.5, 0.8558], ["Ga", "1b", 0.5, 0.5, 0], ["Ga", "2g", 0, 0.5, 0.6266]]}}, "notes_on_the_results": {"notes": ["No lower state came from starting with parallel spins."]}, "run_times": {"relaxation_and_ground_state": ["The learned potential PET-MAD, first guess at the structure, which DFT may not use (10 atoms): 12 s on 4 vCPUs (AMD EPYC).", "Our DFT code, r²SCAN single point, 5 runs (10 atoms): from 20 s (144 k-points, light settings) to 44 s (384 k-points) on 4 vCPUs (Intel Xeon), summing to 2.8 min.", "Our DFT code, r²SCAN relaxation (10 atoms, 196 k-points, 5 steps): 17 s on 16 vCPUs (Intel Xeon).", "Our DFT code, r²SCAN single point with band energies (10 atoms, 200 k-points, bands at 121 k-points): 30 s on 16 vCPUs (Intel Xeon).", "Our DFT code, r²SCAN single point with density of states (10 atoms, 147 k-points, 1,176-point k-mesh for the density of states): 26 s on 16 vCPUs (Intel Xeon).", "Our DFT code, r²SCAN+SOC single point with density of states (10 atoms, 147 k-points, 1,176-point k-mesh for the density of states): 2.4 min on 16 vCPUs (Intel Xeon).", "Together these used 70 vCPU-minutes."]}}